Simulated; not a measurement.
{"series": "Loss of Me from MMe2(NEt2) as a radical, in the gas", "what_changes": "the central atom, M", "about": "These values are gathered from the members' own records, and the series may have further members that aren't given here. A pair of members is compared in the methods that have both. The methods disagree on it if two put it in opposite orders, each by more than any stated margin, and it's otherwise too close to tell if one is within that margin. Signs are counted likewise. A percentage is null where the mean size is within the margin. Agreement between methods doesn't show that they're right.", "quantities": [{"quantity": "the reaction's enthalpy at 298 K, in kJ/mol", "methods_and_checks": ["Single points, in Gaussian bases, on PBE0-D3(BJ) structures, with shared vibrational and spin–orbit terms. CCSD(T) is in a triple-zeta basis, with MP2's correction to quadruple zeta. A member may never have been made. The check that follows covers only the members that are marked as within it. On 36 measured main-group bond enthalpies (nearly all to H, halogens or alkyls, and none of them to Ga or In), ωB97M-V is off by a mean of 10 kJ/mol (3.1%), and passes the marks that were set beforehand."], "members": [{"member": "BMe2(NEt2)", "ωB97M-V": 437.0, "PBE0-D3(BJ)": 414.5, "r²SCAN-D4": 393.1, "ωB97M(2)": 433.1, "CCSD(T)": 424.6}, {"member": "AlMe2(NEt2)", "ωB97M-V": 363.1, "PBE0-D3(BJ)": 335.4, "r²SCAN-D4": 322.1, "ωB97M(2)": 354.9, "CCSD(T)": 347.6}, {"member": "GaMe2(NEt2)", "ωB97M-V": 323.7, "PBE0-D3(BJ)": 311.6, "r²SCAN-D4": 295.1, "ωB97M(2)": 326.6, "CCSD(T)": 324.6}, {"member": "InMe2(NEt2)", "ωB97M-V": 270.9, "PBE0-D3(BJ)": 256.6, "r²SCAN-D4": 236.6, "ωB97M(2)": 270.5, "CCSD(T)": 266.0}], "agreement": {"margin": 4.0, "all methods": {"on_each_member's_sign": {"agree": 4, "disagree": 0}, "on_each_pair's_order": {"agree": 6, "disagree": 0}}, "PBE0-D3(BJ) against ωB97M-V": {"on_each_member's_sign": {"agree": 4, "disagree": 0}, "on_each_pair's_order": {"agree": 6, "disagree": 0}, "mean_difference": -19.1, "mean_absolute_difference_as_percent_of_the_mean_size": 5.5, "mean_absolute_difference_in_changes_between_members_as_percent_of_their_mean_size": 10.2}, "r²SCAN-D4 against ωB97M-V": {"on_each_member's_sign": {"agree": 4, "disagree": 0}, "on_each_pair's_order": {"agree": 6, "disagree": 0}, "mean_difference": -36.9, "mean_absolute_difference_as_percent_of_the_mean_size": 10.6, "mean_absolute_difference_in_changes_between_members_as_percent_of_their_mean_size": 9.8}, "ωB97M(2) against ωB97M-V": {"on_each_member's_sign": {"agree": 4, "disagree": 0}, "on_each_pair's_order": {"agree": 6, "disagree": 0}, "mean_difference": -2.4, "mean_absolute_difference_as_percent_of_the_mean_size": 1.1, "mean_absolute_difference_in_changes_between_members_as_percent_of_their_mean_size": 6.8}, "CCSD(T) against ωB97M-V": {"on_each_member's_sign": {"agree": 4, "disagree": 0}, "on_each_pair's_order": {"agree": 6, "disagree": 0}, "mean_difference": -7.97, "mean_absolute_difference_as_percent_of_the_mean_size": 2.4, "mean_absolute_difference_in_changes_between_members_as_percent_of_their_mean_size": 10.5}}}, {"quantity": "the length of the bond that breaks, in Å", "methods_and_checks": ["Relaxed in PBE0-D3(BJ), in the DFT code. On 33 measured gas-phase bond lengths, PBE0-D3(BJ) is off by a mean of 0.009 Å (0.5%), and passes the marks that were set beforehand."], "members": [{"member": "BMe2(NEt2)", "PBE0-D3(BJ)": 1.583}, {"member": "AlMe2(NEt2)", "PBE0-D3(BJ)": 1.956}, {"member": "GaMe2(NEt2)", "PBE0-D3(BJ)": 1.957}, {"member": "InMe2(NEt2)", "PBE0-D3(BJ)": 2.15}]}]}